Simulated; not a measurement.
{"formula": "CoNi4Cu5", "space_group": "C2/m", "property": "relaxed structure and formation energy", "method": {"name": "r²SCAN", "program": "dft", "known_error": "On magnetic metals in our tests, it missed measured formation enthalpies by 0.08 eV per atom and volumes by 2% on average. Its competing phases and elements may have used any of our builds. Put on one zero, their energies agreed within 0.13 meV per atom in nine of ten, but about one magnetic run in fifty ended in another state."}, "notes": ["A learned potential took the relaxation's first steps, and DFT finished it. No distortion of lower symmetry was looked for, except any that an order of spins or orbitals brings, so the crystal may be unstable against one.", "The hull is built from a list of measured and predicted phases of these elements, in the same method. Most of those were relaxed by a learned potential and then loosely by DFT, which in a few left the potential's cell as it was.", "In our tests the cohesive energies of 22 transition metals missed by 0.4 eV per atom on average, and a compound carries its elements' errors in proportion.", "The states at the Fermi level are averaged over about 0.1 eV.", "A label such as Ni1 counts that element's sites, in the structure's order.", "The formation energy is relative to ferromagnetic fcc Co (lower in r²SCAN than its usual form), ferromagnetic fcc Ni and fcc Cu.", "Our list of phases has no other structure of this formula, so none was compared.", "r²SCAN puts the magnetic metals Cr, Fe and Co too low in energy beside many of their compounds, so one that has been made can seem unstable, most of all where that element is among its competing phases. In our tests, the formation energies of CoSb, Co₂P, Zr₂Co, HfCo₂, FeGe, FeSi and Cr₃Si lay about 0.1 to 0.2 eV per atom above measured ones, but those of Pt's alloys with Cr or Fe (CrPt₃, FePt, FePt₃ and Fe₃Pt) lay about as far below.", "r²SCAN can give a metal moments that are too large, or that the real one lacks, and can choose the wrong order."], "caution": "Some of these results are doubtful; see the notes after them.", "values": {"formation_energy_eV_per_atom": 0.066, "energy_above_hull_meV_per_atom": 72, "cohesive_energy_eV_per_atom": 4.21, "band_gap_eV": 0.0, "states_at_fermi_level_per_eV_per_atom": 0.68, "unenhanced_sommerfeld_coefficient_mJ_per_K2_per_mol_of_atoms": 1.6, "density_g_per_cm3": 9.23, "volume_Å3_per_atom": 11.0, "magnetic_order": "ferromagnetic", "kind_of_order_is_decided_in_this_method": false, "net_moment_μB_per_formula_unit": 3.75, "dimensions_of_bonding": 3, "is_polar": false, "nearest_neighbours_Å": {"Co–Ni": 2.43, "Ni–Cu": 2.46, "Cu–Cu": 2.47}, "neighbours": {"Co": "6 Ni (4 at 2.43 and 2 at 2.46 Å) and 6 Cu (2 at 2.49 and 4 at 2.57 Å) [cuboctahedron]", "Ni1": "1 Co at 2.46 Å, 7 Cu at 2.46 to 2.51 Å and 4 Ni (2 at 2.51 and 2 at 2.52 Å) [cuboctahedron]", "Ni2": "2 Co at 2.43 Å, 8 Cu at 2.48 to 2.55 Å and 2 Ni at 2.51 Å [cuboctahedron]", "Cu1": "6 Cu (4 at 2.47 and 2 at 2.50 Å), 2 Co at 2.49 Å and 4 Ni at 2.55 Å [cuboctahedron]", "Cu2": "5 Cu (2 at 2.48, 1 at 2.50 and 2 at 2.51 Å) and 7 Ni at 2.49 to 2.52 Å [cuboctahedron]", "Cu3": "6 Ni at 2.46 to 2.51 Å, 4 Cu (2 at 2.47 and 2 at 2.51 Å) and 2 Co at 2.57 Å [cuboctahedron]"}, "shortest_distances_of_other_pairs_Å": {"Co–Co": 3.56}, "lowest_mixture_of_other_formulas": [{"formula": "Cu", "share_of_atoms": 0.5}, {"formula": "CoNi8", "space_group": "I4/mmm", "share_of_atoms": 0.386, "formation_energy_eV_per_atom": -0.007, "structure_is_from": "Alexandria"}, {"formula": "CoNi", "space_group": "Pmma", "share_of_atoms": 0.114, "formation_energy_eV_per_atom": -0.024, "structure_is_from": "our own calculations"}], "energy_above_that_mixture_meV_per_atom": 72}, "structure": {"cell": {"a": 12.755, "b": 3.559, "c": 4.986, "beta": 103.51}, "sites": [["Co", "2a", 0, 0, 0], ["Ni", "4i", 0.1978, 0, 0.0928], ["Ni", "4i", 0.4022, 0, 0.7153], ["Cu", "2c", 0, 0, 0.5], ["Cu", "4i", 0.2016, 0, 0.596], ["Cu", "4i", 0.3979, 0, 0.2091]], "relaxed_in": "r²SCAN", "before_relaxation": {"source": "a calculated one from the Alexandria database", "space_group": "C2/m", "cell": {"a": 12.924, "b": 3.561, "c": 5.064, "beta": 102.53}, "sites": [["Co", "2a", 0, 0, 0], ["Ni", "4i", 0.1976, 0, 0.095], ["Ni", "4i", 0.4019, 0, 0.7132], ["Cu", "2c", 0, 0, 0.5], ["Cu", "4i", 0.2015, 0, 0.5986], ["Cu", "4i", 0.3989, 0, 0.2046]]}}, "notes_on_the_results": {"notes": ["The magnetic order is undecided, since the lowest states are too close to rank with confidence."]}, "run_times": {"relaxation_and_ground_state": ["The learned potential PET-OMat, first guess at the structure, which DFT may not use (10 atoms): 15 s on 4 vCPUs (Intel Xeon).", "r²SCAN single point, 2 runs (10 atoms): 11 s (100 k-points, spin-polarised) and 13 s (450 k-points, light settings) on 4 vCPUs (AMD EPYC).", "r²SCAN single point, 16 runs (spin-polarised): from 12 s (10 atoms, 450 k-points, light settings) to 2.9 min (40 atoms, 120 k-points, light settings) on 16 vCPUs, summing to 12 min.", "r²SCAN relaxation, 2 runs (10 atoms, spin-polarised): 22 s (360 k-points, 5 steps) and 48 s (800 k-points, 4 steps) on 16 vCPUs (Intel Xeon).", "r²SCAN single point with band energies, 2 runs (10 atoms, 864 k-points, bands at 257 k-points, spin-polarised): 41 to 61 s each on 16 vCPUs (Intel Xeon).", "Together these used 4.0 vCPU-hours."]}}